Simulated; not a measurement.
{"formula": "Fe7Sn8", "space_group": "P2/m", "property": "orbital make-up of the electronic states", "method": {"name": "r²SCAN, with Löwdin's projections of the states", "program": "our DFT code", "known_error": "In our tests on 61 crystals, our DFT code and VASP agreed within 0.05 eV on a centre and 1 point on a share nine times in ten, but another choice of orbitals often changes a share by 10 to 60% of itself, and typically moves a centre by 0.1 eV, or by 0.3 for an early metal's d and 0.7 for a metal's p."}, "notes": ["Our DFT code projects the states on free atoms' orbitals, made orthogonal by Löwdin's method, and our own script averages over energy, so counts and shares are approximate.", "A shell's centre is the mean energy of the middle 80% of its filled states, over all its element's atoms, and its marks are the means around their 10% and 90% points. Its count includes its share of the bonds, so a formally empty shell has one too.", "Energies are from the Fermi level, and states are counted down to −12 eV, or −17 for Sn 5s and Sn 5p. A shell may have gaps between its marks, so its centre is a mean and needn't be a level. Weight in a distant band can pull a mark far out, and the centre too.", "Densities of states are of both spins, and are converged to about 5%, except beside narrow peaks and in dips. Those at the Fermi level are averaged over about 0.1 eV, so beside a steep edge they take in its tail.", "The rest of the states lies in shells that aren't named, such as most elements' outer s, or in no orbital, as between the atoms. Most metals' empty p shells aren't projected on, so their neighbours' counts and shares take in part of that weight.", "These states are calculated without spin–orbit coupling, which would split Sn 5p.", "The remaining notes are on the crystal's structure and ground state.", "r²SCAN puts the magnetic metals Cr, Fe and Co too low in energy beside many of their compounds, so one that has been made can seem unstable, most of all where that element is among its competing phases. r²SCAN puts grey tin, the reference for Sn, about 0.1 eV per atom too far below white tin, the metal (against the real difference in Mehl et al., arXiv:2010.07168). So a metal's formation energy can be about 0.1 eV too high for each Sn atom, as our fit to measured intermetallics also finds, with a wide scatter. That changes its energy above the hull only where elemental Sn is a competing phase.", "r²SCAN can give a metal moments that are too large, or that the real one lacks, and can choose the wrong order."], "values": {"filled_shells": {"Fe 3d": {"electrons_per_atom": 6.8, "centre_eV": -2.75, "lower_mark_eV": -4.4, "upper_mark_eV": -0.9}, "Sn 5s": {"electrons_per_atom": 1.5, "centre_eV": -7.7, "lower_mark_eV": -10.4, "upper_mark_eV": -2.9}, "Sn 5p": {"electrons_per_atom": 2.8, "centre_eV": -3.57, "lower_mark_eV": -7.8, "upper_mark_eV": -1.0}}, "states_at_the_fermi_level_per_eV_per_atom": 0.42, "mean_states_per_eV_per_atom_in_ranges_from_the_fermi_level": {"−1.5 to 0 eV": 0.69, "−0.3 to 0 eV": 0.49, "0 to 0.3 eV": 0.48, "0 to 1.5 eV": 0.78}, "shares_at_the_fermi_level_percent": {"Fe 3d": 60, "Sn 5p": 27, "Sn 5s": 6, "the rest": 7}, "states_at_the_fermi_level_per_eV_per_atom_of_its_element": {"Fe 3d": 0.55, "Sn 5s": 0.051, "Sn 5p": 0.21}}, "structure": {"cell": {"a": 5.315, "b": 4.329, "c": 12.117, "beta": 97.47}, "sites": [["Fe", "1a", 0, 0, 0], ["Fe", "1d", 0.5, 0, 0], ["Fe", "1f", 0, 0.5, 0.5], ["Fe", "2m", 0.3074, 0, 0.2063], ["Fe", "2n", 0.1317, 0.5, 0.2935], ["Sn", "2m", 0.187, 0, 0.8085], ["Sn", "2m", 0.2417, 0, 0.4345], ["Sn", "2n", 0.2699, 0.5, 0.0724], ["Sn", "2n", 0.3722, 0.5, 0.6668]], "relaxed_in": "r²SCAN", "starting_structure": "a guess, made by putting other elements into another crystal's structure, and relaxing or resizing it with learned potentials"}, "ground_state": {"method": "r²SCAN", "program": "our DFT code", "energy_above_hull_meV_per_atom": 129, "magnetic_order": "ferromagnetic"}, "notes_on_the_results": {"notes": ["Within 1.5 eV of the Fermi level the density of states, per eV and atom and averaged over about 0.1 eV, is highest (1.24) at +1.25 eV. Within 1.5 eV of the Fermi level it is lowest (0.42) at the Fermi level."]}, "run_times": {"this_property": ["Our DFT code, r²SCAN single point with density of states (15 atoms, 168 k-points, 1,170-point k-mesh for the density of states, spin-polarised): 2.9 min on 16 vCPUs (AMD EPYC)."]}}